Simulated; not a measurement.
{"formula": "SrBi2O6", "space_group": "P-31m", "property": "self-trapping of a carrier as a small polaron", "of": {"carrier": "electron"}, "method": {"name": "r²SCAN supercell at one k-point, searched from several distortions in PBEsol, with the carrier's self-interaction avoided by taking its energy from an orbital of the distorted, neutral cell and its forces from a run with a twentieth of it, and corrected for the cell's size", "program": "VASP 6.6.1, with our DFT code for the permittivities, and pydefect 0.10.1 for the correction", "known_error": "In 34 cases in oxides and halides, of which only three were free holes, it agreed with measurement on whether a carrier traps itself."}, "notes": ["A starting distortion around a single atom was calculated for Bi, and for no other element.", "The values leave out spin–orbit coupling.", "The remaining notes are on the crystal's structure and ground state.", "The gap in r²SCAN is typically 20 to 30% too narrow, by our tests."], "caution": "The crystal's structure or ground state is in some doubt; see the notes after the results.", "values": {"trapping_energy_eV": 0.0}, "structure": {"cell": {"a": 5.571, "c": 5.369}, "sites": [["Sr", "1a", 0, 0, 0], ["Bi", "2d", "1/3", "2/3", 0.5], ["O", "6k", 0.3706, 0, 0.2831]], "relaxed_in": "r²SCAN", "starting_structure": "a measured one from the Crystallography Open Database"}, "ground_state": {"method": "r²SCAN", "program": "our DFT code", "energy_above_hull_meV_per_atom": 21, "magnetic_order": "none"}, "notes_on_the_results": {"notes": ["The supercell has 54 atoms, and its images lie 9.6 Å apart. In that cell, at one mean-value k-point, away from Γ, VASP relaxed two starting distortions with PBEsol, and then with r²SCAN the lowest that stayed localised. In r²SCAN, at that k-point, the undistorted cell's lowest empty orbital is 69% on O and 29% on Bi, counting only what lies within spheres about the atoms, which would miss much of it if it is s-like. The electron's level is the energy of the lowest empty orbital of the distorted, neutral cell.", "A localised electron is only metastable, and costs 0.24 eV more than a free one at the conduction-band bottom. So the trapping energy is given as 0. Its level lies 0.49 eV below that edge, and the distortion costs 0.73 eV.", "20% of its orbital is on one Bi, with 56% in all on six O nearby. The Bi's 6 bonds to O, of 2.12 Å, lengthen by 0.08 Å.", "These energies already include pydefect's correction for the cell's small size, mostly for the ions' polarisation beyond it. It lowers the electron's energy by 0.30 eV and deepens its level by 0.59 eV, but those parts depend on the supercell, and only the totals belong to the crystal. The correction uses a high-frequency permittivity of 3.2 to 4.5 by axis, and a static permittivity of 7.7 to 12.4 by axis.", "The remaining notes are on the crystal's structure and ground state.", "Learned potentials relaxed some other structures of this formula and put them higher, and DFT didn't calculate them, so one may still be lower."]}, "run_times": {"this_property": ["Our DFT code, r²SCAN single point (9 atoms, 80 k-points): 3 s on 4 vCPUs (AMD EPYC 9R45).", "Our DFT code, r²SCAN DFPT Γ-point phonons, permittivity and Born charges with their ground state (9 atoms, 5×5×5 k-mesh, further k-points of its own for the field's response): 19 s on 16 vCPUs (AMD EPYC).", "pydefect, finite-size charge corrections, 3 runs: 3 to 4 s each on 4 vCPUs (Intel Xeon), summing to 11 s."]}}